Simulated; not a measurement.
{"formula": "HfNiZn2", "space_group": "Cmcm", "property": "Bader charges", "method": {"name": "r²SCAN, with Bader's analysis of the density", "program": "our DFT code", "known_error": "In our tests on over 100 crystals, our DFT code's and VASP's mean charges of an element differed by 0.01 e in the median, and by about 0.3 e at most, in perchlorates, where our DFT code's match a calculation with all the electrons."}, "notes": ["A Bader charge is not an oxidation state: in a salt it's usually smaller, and in an alloy it also counts how the atoms share the space.", "Our own script averages the atoms' charges, and gives any maximum of the density on a bond between two like atoms of a non-metal or metalloid to those atoms.", "Electrons between the atoms, as in an electride, count as an atom's unless the density has a maximum there.", "The values leave out spin–orbit coupling."], "structure": {"cell": {"a": 3.96, "b": 8.912, "c": 6.692}, "sites": [["Hf", "4c", 0, 0.0719, 0.25], ["Ni", "4c", 0, 0.7824, 0.25], ["Zn", "8f", 0, 0.3631, 0.0546]], "relaxed_in": "r²SCAN", "starting_structure": "a calculated one from the Alexandria database"}, "values": {"mean_charges_e": {"Hf": 1.54, "Ni": -0.94, "Zn": -0.3}, "mean_basin_volumes_Å3": {"Hf": 14.8, "Ni": 14.9, "Zn": 14.6}}, "ground_state": {"method": "r²SCAN", "program": "our DFT code", "energy_above_hull_meV_per_atom": 34, "magnetic_order": "none"}, "run_times": {"this_property": ["Our DFT code, r²SCAN single point with Bader charges (8 atoms, 800 k-points): 50 s on 4 vCPUs (AMD EPYC)."]}}